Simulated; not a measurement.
{"formula": "Pd6Zn5Al", "space_group": "Immm", "property": "electric field gradients and quadrupole couplings", "method": {"name": "r²SCAN", "program": "our DFT code", "known_error": "In our tests on 74 crystals, 83 quadrupole couplings of various elements lay typically 10% from the measured ones, and within 25% four times in five, though small ones can be far off."}, "notes": ["The gradients are for atoms at rest. Vzz is the tensor's principal value of largest size. A coupling is the size of eQVzz/h, for the isotope's tabulated quadrupole moment Q (Stone, IAEA, INDC(NDS)-0833, 2021). A site's number counts its element's sites in the structure's order."], "caution": "Some of these results are doubtful; see the notes after them.", "structure": {"cell": {"a": 4.062, "b": 6.772, "c": 12.176}, "sites": [["Pd", "4g", 0, 0.2586, 0], ["Pd", "8l", 0, 0.2458, 0.3347], ["Zn", "2b", 0, 0.5, 0.5], ["Zn", "4i", 0, 0, 0.1647], ["Zn", "4j", 0.5, 0, 0.3294], ["Al", "2c", 0.5, 0.5, 0]], "relaxed_in": "r²SCAN", "starting_structure": "a calculated one from the Alexandria database"}, "values": {"sites": {"Pd1": {"Vzz_1e21_V_per_m2": 4.86, "asymmetry": 0.32, "isotope": "105Pd", "quadrupole_coupling_size_MHz": 77.5, "highest_NQR_line_MHz": 22.8}, "Pd2": {"Vzz_1e21_V_per_m2": 4.49, "asymmetry": 0.17, "isotope": "105Pd", "quadrupole_coupling_size_MHz": 71.7, "highest_NQR_line_MHz": 21.4}, "Zn1": {"Vzz_1e21_V_per_m2": -1.98, "asymmetry": 0.49, "isotope": "67Zn", "quadrupole_coupling_size_MHz": 5.83, "highest_NQR_line_MHz": 1.68}, "Zn2": {"Vzz_1e21_V_per_m2": -2.09, "asymmetry": 0.03, "isotope": "67Zn", "quadrupole_coupling_size_MHz": 6.17, "highest_NQR_line_MHz": 1.85}, "Zn3": {"Vzz_1e21_V_per_m2": -1.94, "asymmetry": 0.26, "isotope": "67Zn", "quadrupole_coupling_size_MHz": 5.73, "highest_NQR_line_MHz": 1.7}, "Al": {"Vzz_1e21_V_per_m2": -0.95, "asymmetry": 0.1, "Vzz_axis": "along b", "isotope": "27Al", "quadrupole_coupling_size_MHz": 3.36, "highest_NQR_line_MHz": 1.01}}}, "ground_state": {"method": "r²SCAN", "program": "our DFT code", "energy_above_hull_meV_per_atom": 4, "magnetic_order": "none"}, "notes_on_the_results": {"notes": ["By Löwdin's projections, Al's p orbital along the axis of Vzz holds 0.91 electrons, and the two across it 0.86 each on average. These counts move charge from anions to cations, so they compare only between sites with like neighbours, and to about 0.03 electron. In our tests an imbalance of under 0.2 electron followed the gradient poorly.", "The gradient at Pd1 and Pd2 is what is left of large parts that cancel. In our repeats of gradients over 0.3 × 10²¹ V/m² that passed our other checks, our DFT code's and VASP's sizes differed by over a quarter at 3 of 36 sites of Pd and 12 of 55 of Pt.", "At Pd1, Pd2, Zn1, Zn2 and Zn3, a coarser mesh of k-points may change the gradient by up to a quarter, or by 0.04 × 10²¹ V/m² where it is small.", "The remaining notes are on the crystal's structure and ground state.", "The crystal's relaxation moved far from the starting structure."]}, "run_times": {"this_property": ["Our DFT code, r²SCAN single point with electric field gradients (12 atoms, 1,152 k-points): 20 s on 16 vCPUs (Intel Xeon).", "Our DFT code, r²SCAN single point with electric field gradients (12 atoms, 480 k-points): 33 s on 4 vCPUs (AMD EPYC).", "Our DFT code, r²SCAN single point (12 atoms, 480 k-points): 48 s on 4 vCPUs (AMD EPYC).", "Together these used 11 vCPU-minutes."]}}